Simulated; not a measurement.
{"material": "WSeS on ZrSe₃", "family": "stacked monolayers of unlike semiconductors", "design": {"first": "ZrSe3", "second": "WSeS"}, "what": "The band offsets of one monolayer on another. The barrier for an electron is the second sheet's conduction edge less the first's, and for a hole the first's valence edge less the second's. Where a sheet's two faces are of different elements, the one named last faces the other sheet. A polar sheet's free structure may be given either way up. No sheet's stability was tested. Structures are Cartesian, in Å.", "method": "Each free sheet is relaxed in r²SCAN+rVV10 within its structure type, after a rough relaxation in PBEsol. Its band edges against the vacuum are HSE06's, with r²SCAN's shift by spin–orbit coupling. A slightly strained common cell, relaxed in r²SCAN+rVV10, adds the dipole that joining makes. It stands for a twisted or incommensurate stack, on which the spacing and binding depend. The sheets' mixing of states and screening of each other are left out, as are excitons, and an alloy is one ordered cell. All is in VASP, without spin polarisation.", "check_against_measurements": {"summary": "No barrier for electrons was scored against a measurement in this family. Five between dichalcogenides of Mo, W or Pt were missed by 0.07 eV on average (Baranowski 2017, Li 2021, Catanzaro 2023, Zhao 2024, Zhang 2025). The one that was found for another sheet, from MoS₂ into BN, is converted from two measurements for holes that disagree (Xing 2020, Huberich 2026), and the calculation is 1.3 eV under their mean. The barrier for holes failed its check, mostly through doubtful measurements that it missed by up to 2.8 eV, as from WSe₂ into SnS₂ (Zribi 2019). It was 0.4 to 0.5 eV too small into BN from three dichalcogenides (Ulstrup 2019, Sushko 2020, Magorrian 2022), and 0.4 too large from MoSe₂ into PbI₂ (Xiao 2020). From WS₂ into GaS it is 0.97 eV, against 0.58 for stoichiometric GaS and 0.92 for a sulphur-poor film (Lu 2021). The least change below is a guess from those misses. No binding energy was checked.", "properties": {"barrier for electrons": {"bar": "unchecked", "least_change_taken_as_resolved": "0.6 eV"}}, "failed": {"barrier for holes": "an error in a change of 1.12 eV, against a bar of 0.35 and 1.07 for predicting no change, mostly through three doubtful measurements among nine"}}, "caution": "Some of these results are doubtful; see the notes after them.", "first": {"name": "ZrSe3", "formula": "ZrSe3", "structure_type": "chains of trigonal prisms, like ZrSe₃", "edges_against_the_facing_vacuum_eV": {"r2SCAN": {"valence": -5.631, "conduction": -4.781}, "HSE06": {"valence": -5.872, "conduction": -4.564}, "HSE06_with_spin_orbit_shift": {"valence": -5.779, "conduction": -4.558}}, "edges_in_this_cell's_zone": ["Γ", "0.58 Å⁻¹ from Γ"], "gap_eV": 1.222, "least_direct_gap_eV": 1.316, "vacuum_rise_from_far_to_facing_side_eV": 0.0, "before_relaxing": {"symbols": ["Zr", "Se", "Se", "Se", "Zr", "Se", "Se", "Se"], "cell": [[3.77, 0.0, 0.0], [0.0, 5.41, 0.0], [0.0, 0.0, 20.20238]], "positions": [[2.8275, 0.740069, 8.630233], [0.9425, 1.890623, 7.0], [2.8275, 3.430398, 9.604625], [0.9425, 4.950692, 7.056215], [0.9425, 3.436459, 11.572147], [0.9425, 0.74613, 10.597755], [2.8275, 2.285904, 13.20238], [2.8275, 4.635835, 13.146165]]}, "relaxed": {"symbols": ["Zr", "Se", "Se", "Se", "Zr", "Se", "Se", "Se"], "cell": [[3.763781, 0.0, 0.0], [0.0, 5.453173, 0.0], [0.0, 0.0, 20.240007]], "positions": [[2.822836, 0.739144, 8.64573], [0.940945, 1.901928, 7.0], [2.822836, 3.465939, 9.609542], [0.940945, 5.005818, 7.026639], [0.940945, 3.470714, 11.594277], [0.940945, 0.743919, 10.630465], [2.822836, 2.307929, 13.240007], [2.822836, 4.657212, 13.213368]]}}, "second": {"name": "WSeS", "formula": "WSeS", "structure_type": "trigonal prisms, like MoS₂", "edges_against_the_facing_vacuum_eV": {"r2SCAN": {"valence": -5.966, "conduction": -4.127}, "HSE06": {"valence": -6.168, "conduction": -3.981}, "HSE06_with_spin_orbit_shift": {"valence": -5.938, "conduction": -4.034}}, "edges_in_this_cell's_zone": ["K", "K"], "gap_eV": 1.904, "least_direct_gap_eV": 1.904, "vacuum_rise_from_far_to_facing_side_eV": 0.709, "before_relaxing": {"symbols": ["S", "W", "Se"], "cell": [[3.1702, 0.0, 0.0], [-1.5851, 2.745474, 0.0], [0.0, 0.0, 17.387262]], "positions": [[0.0, 1.830316, 7.0], [0.0, 0.0, 8.583144], [0.0, 1.830316, 10.387262]]}, "relaxed": {"symbols": ["S", "W", "Se"], "cell": [[3.237731, 0.0, 0.0], [-1.618866, 2.803957, 0.0], [0.0, 0.0, 17.230382]], "positions": [[-0.0, 1.869305, 7.0], [-0.0, 0.0, 8.529773], [-0.0, 1.869305, 10.230382]]}}, "alignment": "type I, with both carriers lowest in ZrSe₃", "barriers_from_first_into_second_eV": {"electron": 0.579, "hole": 0.103}, "stack": {"principal_strains": [[0.0249, 0.0059], [-0.0058, -0.0232]], "spacing_A": 3.484, "rigid_binding_meV_per_A2": 16.94, "rise_of_second_sheet_by_the_dipole_eV": 0.055, "before_relaxing": {"symbols": ["Zr", "Se", "Se", "Se", "Zr", "Se", "Se", "Se", "Zr", "Se", "Se", "Se", "Zr", "Se", "Se", "Se", "Zr", "Se", "Se", "Se", "Zr", "Se", "Se", "Se", "Zr", "Se", "Se", "Se", "Zr", "Se", "Se", "Se", "Zr", "Se", "Se", "Se", "Zr", "Se", "Se", "Se", "S", "W", "Se", "S", "W", "Se", "S", "W", "Se", "S", "W", "Se", "S", "W", "Se", "S", "W", "Se", "S", "W", "Se", "S", "W", "Se", "S", "W", "Se", "S", "W", "Se", "S", "W", "Se", "S", "W", "Se"], "cell": [[9.506508, 0.0, 0.0], [3.291998, 11.129188, 0.0], [0.0, 0.0, 26.809389]], "positions": [[6.786059, 7.743494, 8.64573], [7.671963, 5.681341, 7.0], [5.176885, 5.517486, 9.609542], [5.840253, 3.147493, 7.026639], [6.74617, 4.400669, 11.594277], [8.355343, 6.626677, 10.630465], [5.860266, 6.462823, 13.240007], [4.473875, 4.544995, 13.213368], [3.567958, 3.291819, 8.64573], [4.453862, 1.229666, 7.0], [1.958784, 1.065811, 9.609542], [5.914151, 9.825006, 7.026639], [6.820067, 11.078182, 11.594277], [5.137242, 2.175002, 10.630465], [2.642165, 2.011148, 13.240007], [1.255774, 0.09332, 13.213368], [3.641855, 9.969331, 8.64573], [4.52776, 7.907178, 7.0], [11.53919, 7.743324, 9.609542], [2.69605, 5.373331, 7.026639], [3.601966, 6.626506, 11.594277], [5.21114, 8.852514, 10.630465], [2.716063, 8.68866, 13.240007], [10.83618, 6.770833, 13.213368], [9.930263, 5.517656, 8.64573], [1.309659, 3.455503, 7.0], [8.321089, 3.291648, 9.609542], [8.984457, 0.921656, 7.026639], [9.890374, 2.174831, 11.594277], [1.993039, 4.400839, 10.630465], [9.00447, 4.236985, 13.240007], [7.618079, 2.319158, 13.213368], [6.712162, 1.065981, 8.64573], [10.890064, 10.133016, 7.0], [8.394987, 9.969161, 9.609542], [9.058354, 7.599168, 7.026639], [9.964271, 8.852344, 11.594277], [11.573445, 11.078352, 10.630465], [9.078367, 10.914498, 13.240007], [7.691976, 8.99667, 13.213368], [6.729781, 7.589458, 16.579007], [5.155626, 8.516891, 18.10878], [6.729781, 7.589458, 19.809389], [9.898617, 7.589458, 16.579007], [8.324462, 8.516891, 18.10878], [9.898617, 7.589458, 19.809389], [3.560944, 7.589458, 16.579007], [11.493298, 8.516891, 18.10878], [3.560944, 7.589458, 19.809389], [5.114572, 4.807161, 16.579007], [3.540417, 5.734594, 18.10878], [5.114572, 4.807161, 19.809389], [8.283408, 4.807161, 16.579007], [6.709253, 5.734594, 18.10878], [8.283408, 4.807161, 19.809389], [1.945736, 4.807161, 16.579007], [9.87809, 5.734594, 18.10878], [1.945736, 4.807161, 19.809389], [3.499363, 2.024864, 16.579007], [1.925209, 2.952297, 18.10878], [3.499363, 2.024864, 19.809389], [6.668199, 2.024864, 16.579007], [5.094045, 2.952297, 18.10878], [6.668199, 2.024864, 19.809389], [9.837036, 2.024864, 16.579007], [8.262881, 2.952297, 18.10878], [9.837036, 2.024864, 19.809389], [5.176153, 10.371755, 16.579007], [0.31, 0.17, 18.10878], [5.176153, 10.371755, 19.809389], [8.344989, 10.371755, 16.579007], [3.478836, 0.17, 18.10878], [8.344989, 10.371755, 19.809389], [11.513825, 10.371755, 16.579007], [6.647672, 0.17, 18.10878], [11.513825, 10.371755, 19.809389]]}, "relaxed": {"symbols": ["Zr", "Se", "Se", "Se", "Zr", "Se", "Se", "Se", "Zr", "Se", "Se", "Se", "Zr", "Se", "Se", "Se", "Zr", "Se", "Se", "Se", "Zr", "Se", "Se", "Se", "Zr", "Se", "Se", "Se", "Zr", "Se", "Se", "Se", "Zr", "Se", "Se", "Se", "Zr", "Se", "Se", "Se", "S", "W", "Se", "S", "W", "Se", "S", "W", "Se", "S", "W", "Se", "S", "W", "Se", "S", "W", "Se", "S", "W", "Se", "S", "W", "Se", "S", "W", "Se", "S", "W", "Se", "S", "W", "Se", "S", "W", "Se"], "cell": [[9.506508, 0.0, 0.0], [3.291998, 11.129188, 0.0], [0.0, 0.0, 26.926066]], "positions": [[6.78709, 7.743546, 8.62483], [7.683127, 5.683547, 7.000079], [5.17696, 5.518648, 9.597282], [5.827631, 3.143548, 7.024123], [6.746616, 4.400635, 11.563243], [8.355313, 6.627422, 10.58937], [5.847972, 6.454013, 13.195345], [4.478637, 4.546138, 13.149867], [3.569291, 3.291847, 8.624077], [4.465018, 1.231639, 7.0], [1.959902, 1.065377, 9.595382], [5.90153, 9.820946, 7.024155], [6.817254, 11.078041, 11.564735], [5.137037, 2.175342, 10.588375], [2.625312, 2.012882, 13.17563], [1.258805, 0.103252, 13.159156], [3.643139, 9.969387, 8.624475], [4.538907, 7.909109, 7.000228], [11.538297, 7.744388, 9.59791], [2.683511, 5.369375, 7.024077], [3.600886, 6.627047, 11.562939], [5.211072, 8.853022, 10.589606], [2.702861, 8.690203, 13.186253], [10.85462, 6.771843, 13.163625], [9.930974, 5.517739, 8.624254], [1.320783, 3.457584, 7.00015], [8.318513, 3.293011, 9.594843], [8.971815, 0.917659, 7.024201], [9.888977, 2.174243, 11.55647], [1.99311, 4.401896, 10.586727], [9.006046, 4.232942, 13.17368], [7.634844, 2.326542, 13.1604], [6.713084, 1.066005, 8.624296], [10.901133, 10.135029, 7.000015], [8.393714, 9.969714, 9.598666], [9.045621, 7.595541, 7.024267], [9.963947, 8.851593, 11.564874], [11.572852, 11.078265, 10.587483], [9.073081, 10.917015, 13.178435], [7.705982, 9.007214, 13.175299], [6.734118, 7.5872, 16.659546], [5.154136, 8.517739, 18.203173], [6.729875, 7.589979, 19.926066], [9.896339, 7.591444, 16.652688], [8.321065, 8.519376, 18.207062], [9.90308, 7.586751, 19.9182], [3.565773, 7.582735, 16.652252], [11.491986, 8.519948, 18.196688], [3.560391, 7.587947, 19.918656], [5.118994, 4.802674, 16.664611], [3.536642, 5.735249, 18.201553], [5.114102, 4.807197, 19.925274], [8.277863, 4.80788, 16.658772], [6.706031, 5.739729, 18.208619], [8.287627, 4.805073, 19.920021], [1.947918, 4.804244, 16.645196], [9.876334, 5.737918, 18.196715], [1.944225, 4.804412, 19.916477], [3.507637, 2.020854, 16.661799], [1.922513, 2.955243, 18.196158], [3.496961, 2.025246, 19.923919], [6.663951, 2.022243, 16.659782], [5.092271, 2.95413, 18.209899], [6.672671, 2.022846, 19.92416], [9.837095, 2.023082, 16.643239], [8.259497, 2.954246, 18.199007], [9.838463, 2.022745, 19.913356], [5.1829, 10.366102, 16.657326], [0.30743, 0.172304, 18.194869], [5.173679, 10.370471, 19.920639], [8.344129, 10.36927, 16.665895], [3.47633, 0.172889, 18.208849], [8.346998, 10.370432, 19.925697], [11.512987, 10.370422, 16.64734], [6.645785, 0.172318, 18.204026], [11.518049, 10.369323, 19.916721]]}}, "notes_on_the_results": {"warnings": ["One barrier is too near zero for this method to settle the type of alignment."]}, "run_times": ["r²SCAN+rVV10 relaxation of a free sheet in VASP, on 9×6 k-points (8 atoms): 1,345 s on 16 vCPUs (Intel Xeon).", "r²SCAN and HSE06 bands of a free sheet in VASP, on 12×10 k-points (8 atoms): 1,225 s on 60 vCPUs (Intel Xeon).", "r²SCAN bands of a free sheet with spin–orbit coupling in VASP, on 12×10 k-points (8 atoms): 183 s on 60 vCPUs (Intel Xeon).", "r²SCAN+rVV10 relaxation of a free sheet in VASP, on 10×10 k-points (3 atoms): 328 s on 16 vCPUs (Intel Xeon).", "r²SCAN and HSE06 bands of a free sheet in VASP, on 18×18 k-points (3 atoms): 591 s on 16 vCPUs (AMD EPYC).", "r²SCAN bands of a free sheet with spin–orbit coupling in VASP, on 36×36 k-points (3 atoms): 524 s on 16 vCPUs (AMD EPYC).", "r²SCAN+rVV10 search for the stack's spacing in VASP, on 3×2 k-points (76 atoms): 882 s on 60 vCPUs (AMD EPYC).", "r²SCAN+rVV10 relaxation of the stack in VASP, on 3×2 k-points (76 atoms): 1,595 s on 60 vCPUs (AMD EPYC).", "r²SCAN+rVV10 energy and dipole of the stack in VASP, on 3×2 k-points (76 atoms): 486 s on 60 vCPUs (AMD EPYC).", "r²SCAN+rVV10 energy and dipole of the stack's lower sheet in VASP, on 3×2 k-points (40 atoms): 510 s on 60 vCPUs (AMD EPYC).", "r²SCAN+rVV10 energy and dipole of the stack's upper sheet in VASP, on 3×2 k-points (36 atoms): 277 s on 60 vCPUs (AMD EPYC)."]}